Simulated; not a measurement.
{"formula": "Sr2Co3RuGe4", "space_group": "P-4m2", "property": "plasma frequency and Fermi velocity", "method": {"name": "r²SCAN", "program": "The DFT code and BoltzTraP2 26.3.1", "known_error": "In our tests on 28 metals, its plasma frequencies missed the measured ones by 13% in the median and were mostly too high, most of all in the magnets Fe and FeSn, at 1.7 and 2.6 times the measured."}, "notes": ["BoltzTraP2 interpolated the bands from 680 irreducible k-points. The sums over the Fermi surface are at 300 K, without spin–orbit coupling, averaged over magnetic domains. The plasma frequency is Drude's, unscreened. All electrons are taken to have one mean free path λ, which isn't calculated. Correlations that make electrons heavier are left out.", "These are the figures of the magnetic order that is given, and can change much with that order.", "The remaining notes are on the crystal's structure and ground state.", "r²SCAN puts the magnetic metals Cr, Fe and Co too low in energy beside many of their compounds, so one that has been made can seem unstable, most of all where that element is among its competing phases.", "r²SCAN can give a metal moments that are too large, or that the real one lacks, and can choose the wrong order."], "values": {"plasma_frequency_eV": 2.56, "rms_fermi_velocity_1e5_m_per_s": 3.56, "resistivity_times_mean_free_path_1e-16_ohm_m2": 28.8, "lowest_plasma_frequency_eV": 2.45, "highest_plasma_frequency_eV": 2.78, "resistivity_times_mean_free_path_along_best_axis_1e-16_ohm_m2": 27.2, "resistivity_times_mean_free_path_along_worst_axis_1e-16_ohm_m2": 29.7}, "structure": {"cell": {"a": 4.134, "c": 10.652}, "sites": [["Sr", "2g", 0, 0.5, 0.2485], ["Co", "1a", 0, 0, 0], ["Co", "1b", 0.5, 0.5, 0], ["Co", "1c", 0.5, 0.5, 0.5], ["Ru", "1d", 0, 0, 0.5], ["Ge", "2g", 0, 0.5, 0.6101], ["Ge", "2g", 0, 0.5, 0.8912]], "relaxed_in": "r²SCAN", "starting_structure": "a calculated one, made by putting other elements into a structure from the Materials Project or the Crystallography Open Database and relaxing it with the learned potential PET-OMat"}, "ground_state": {"method": "r²SCAN", "program": "dft", "energy_above_hull_meV_per_atom": 5, "magnetic_order": "antiferromagnetic"}, "notes_on_the_results": {"notes": ["The plasma frequency is 2.45 eV in the ab plane and 2.78 along c, with a root mean square of 2.56. On their own k-mesh, these sums have 0.36 states per eV and atom at the Fermi level.", "The resistivity times λ is 29.7 × 10⁻¹⁶ Ω m² in the ab plane and 27.2 along c, with a harmonic mean of 28.8."]}, "run_times": {"this_property": ["r²SCAN single point with band energies, 8 runs (20 atoms, 280 k-points, spin-polarised): from 89 s (bands at 50 k-points) to 5.2 min (bands at 320 k-points) on 16 vCPUs (AMD EPYC), summing to 27 min.", "BoltzTraP2, band interpolation and Boltzmann transport, 4 runs (20 atoms, 16 bands): from 3 s (50 irreducible k-points) to 7 s (680 irreducible k-points) on 4 vCPUs (AMD EPYC), summing to 20 s.", "Together these used 7.3 vCPU-hours."]}}